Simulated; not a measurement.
{"formula": "BaBe2Si2O7", "space_group": "Pmn2_1", "property": "Seebeck coefficient against doping and temperature", "of": {"carriers": "electrons"}, "method": {"name": "Boltzmann equation at a constant relaxation time, on HSE06's bands with spin–orbit coupling, as our own script fitted them to its levels and r²SCAN's", "program": "The DFT code and BoltzTraP2 26.3.1", "known_error": "In our only tests with gaps over 1 eV in r²SCAN, on three oxides and TiCoSb, whose gaps reach 2.2 eV, it fell short of all 14 measured coefficients, typically by a third. Our checks add no k-points between the lines that a note describes, so a value can occasionally be off by several times what they show, above all where many bands cross near an edge, as in a supercell."}, "notes": ["Each mass is that of one parabolic band with as many electrons and the same conductivity or Seebeck coefficient.", "The values without an axis are for grains of all orientations side by side.", "While one sign of carrier conducts, the coefficient depends on how the relaxation time changes with energy, and not on its length. The second set of values has scattering in proportion to the density of states, which in doped crystals missed measurements by more, nearly always falling short, and sometimes had the wrong sign.", "The highest power factor is sought among the dopings of 10¹⁷ to 10²¹ per cm³ that give the coefficient the carriers' own sign, and leave the Fermi level within 0.5 eV of the gap.", "Doping only moves the Fermi level in the static crystal's bands, which is crude at 10²¹ per cm³. Phonon drag and polarons are left out, and whether the crystal can be so doped or so heated isn't calculated.", "The remaining notes are on the crystal's structure and ground state.", "The gap in r²SCAN is typically 20 to 30% too narrow, by our tests."], "values": {"net_doping_per_cm3": [1e+18, 1e+19, 1e+20, 1e+21], "seebeck_coefficient_microvolt_per_K": {"300 K": [-389, -199, -61, null], "600 K": [-478, -283, -113, null], "900 K": [-532, -335, -154, null]}, "seebeck_coefficient_with_scattering_by_density_of_states_microvolt_per_K": {"300 K": [-344, -159, -38, null], "600 K": [-431, -237, -77, null], "900 K": [-481, -286, -109, null]}, "seebeck_coefficient_by_axis_microvolt_per_K": {"a": {"300 K": [-389, null, -62, null], "600 K": [-479, -284, -114, null], "900 K": [-532, -336, -154, null]}, "b": {"300 K": [-389, -199, -61, null], "600 K": [-478, -283, -113, null], "900 K": [-532, -335, -154, null]}, "c": {"300 K": [-389, -199, -61, null], "600 K": [-478, -283, -113, null], "900 K": [-532, -335, -154, null]}}, "conductivity_over_relaxation_time_1e18_per_ohm_m_s": {"300 K": [0.063, 0.62, 5.9, null], "600 K": [0.061, 0.6, 5.8, null], "900 K": [0.059, 0.58, 5.6, null]}, "conductivity_over_relaxation_time_by_axis_1e18_per_ohm_m_s": {"a": {"300 K": [0.066, null, 6.2, null], "600 K": [0.064, 0.64, 6.1, null], "900 K": [0.062, 0.61, 5.9, null]}, "b": {"300 K": [0.061, 0.6, 5.7, null], "600 K": [0.059, 0.58, 5.6, null], "900 K": [0.057, 0.56, 5.4, null]}, "c": {"300 K": [0.062, 0.61, 5.8, null], "600 K": [0.06, 0.59, 5.7, null], "900 K": [0.058, 0.57, 5.5, null]}}, "fermi_level_above_the_conduction_band_bottom_eV": {"300 K": [-0.05, 0.02, 0.17, null], "600 K": [-0.16, -0.03, 0.16, null], "900 K": [-0.29, -0.1, 0.13, null]}, "conductivity_mass_in_electron_masses": {"300 K": [0.45, 0.45, 0.48, null], "600 K": [0.46, 0.47, 0.49, null], "900 K": [0.48, 0.48, 0.5, null]}, "seebeck_mass_in_electron_masses": {"300 K": [0.44, 0.44, 0.45, null], "600 K": [0.44, 0.45, 0.45, null], "900 K": [0.45, 0.45, 0.45, null]}, "highest_power_factor_over_relaxation_time_1e10_W_per_m_K2_s": {"300 K": 2.8, "600 K": 7.5, "900 K": 13}, "doping_at_that_power_factor_per_cm3": {"300 K": 3e+19, "600 K": 7e+19, "900 K": 1e+20}, "seebeck_coefficient_at_that_power_factor_microvolt_per_K": {"300 K": -133, "600 K": -135, "900 K": -138}, "gap_of_these_bands_eV": 7.63}, "structure": {"cell": {"a": 11.648, "b": 4.918, "c": 4.675}, "sites": [["Ba", "2a", 0, 0.2027, 0], ["Be", "4b", 0.2491, 0.8308, 0.007], ["Si", "4b", 0.1285, 0.675, 0.5209], ["O", "2a", 0, 0.7751, 0.4093], ["O", "4b", 0.133, 0.7302, 0.8603], ["O", "4b", 0.1394, 0.3553, 0.4522], ["O", "4b", 0.2231, 0.8663, 0.3579]], "relaxed_in": "r²SCAN", "starting_structure": "a measured one from the Crystallography Open Database"}, "ground_state": {"method": "r²SCAN", "program": "dft", "energy_above_hull_meV_per_atom": 0, "magnetic_order": "none"}, "notes_on_the_results": {"notes": ["The bands are r²SCAN's, corrected by a fit to HSE06's own levels at 38 k-points. Near the edges the fit misses a point that is left out of it by about 1 meV, on average.", "The bands have a gap of 7.63 eV, against a gap of 6.62 eV in r²SCAN with spin–orbit coupling.", "Within 0.3 eV of their bottom, the conduction bands have minima at Γ (one valley).", "The sums count the calculated bands' states within 1.2 eV of the band edges, with BoltzTraP2's limit on the Fermi function's argument (fd._FD_XMAX) set to 60. For the second set, our script finds the mean squared velocity at each energy in bins of 0.005 meV, on up to eight randomly shifted k-meshes.", "BoltzTraP2 interpolated the bands from 303 k-points that symmetry leaves distinct, and misses further points near the edges by about 1 meV. The crystal's lattice planes lie up to 11.6 Å apart, so each k-point near a band edge was put on a line of 12 across the zone, at right angles to those planes. As a check, the sums were repeated with lines of half as many, and with a Fourier series that is smoother from one line to the next, each time with other random shifts. That changes the given tables of Seebeck coefficients and conductivities by 5% or less, with a coefficient's size taken as at least 86 μV/K and at most 500. Any that it changes by over 5%, or doesn't give, is null, as is an axis's coefficient wherever its conductivity is. So is any mass or power factor that rests on one, or itself changes by over 10%, or whose best doping isn't settled.", "A Seebeck coefficient is also null where the Fermi level would lie over 0.5 eV beyond the gap, which wasn't calculated."]}, "run_times": {"this_property": ["r²SCAN+SOC single point with band energies, 5 runs (24 atoms, 32 k-points): from 17 s (bands at 8 k-points) to 60 s (bands at 88 k-points) on 16 vCPUs (AMD EPYC), summing to 2.7 min.", "Gaussian-process model of a hybrid's correction to the bands, 3 runs: 1 to 2 s each on 4 vCPUs (AMD EPYC), summing to 5 s.", "HSE06+SOC single point with band energies, 2 runs (24 atoms, 18 k-points, light settings): 3.2 min (bands at 12 k-points) and 4.1 min (bands at 18 k-points) on 16 vCPUs (AMD EPYC).", "r²SCAN+SOC single point with band energies, 2 runs (24 atoms, 32 k-points): 2.7 min (bands at 95 k-points) and 3.8 min (bands at 96 k-points) on 16 vCPUs (Intel Xeon).", "BoltzTraP2, band interpolation and Boltzmann transport, 3 runs (24 atoms, 36 bands): from 62 s (199 irreducible k-points) to 68 s (303 irreducible k-points) on 4 vCPUs (AMD EPYC), summing to 3.2 min.", "BoltzTraP2, band interpolation and search for valleys (24 atoms, 36 bands, 118 irreducible k-points): 4 s on 4 vCPUs (AMD EPYC).", "Together these used 4.6 vCPU-hours."]}}